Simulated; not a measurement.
{"formula": "Cu6Au3Zn", "space_group": "P2_1/m", "property": "Mössbauer parameters", "of": {"nucleus": "197Au"}, "method": {"name": "r²SCAN", "program": "dft", "known_error": "Those of linear gold(I) were 11 to 38% too small, and those of square-planar gold(III) up to 1.9 mm/s off, most of all where the measured one is near zero."}, "notes": ["Spin–orbit coupling is left out, which can move the gradients at and beside Au. In our tests it moved some heavy elements' by next to nothing, and Bi's in Bi₂Se₃ by over half.", "Where the asymmetry is near 1, the signs and Vzz's axis say little.", "The line was fitted to shifts from −1.47 to +2.45 mm/s, so one outside that range may be further off."], "caution": "Some of these results are doubtful; see the notes after them.", "values": {"sites": {"Au1": {"isomer_shift_mm_per_s": null, "quadrupole_splitting_mm_per_s": 0.18}, "Au2": {"isomer_shift_mm_per_s": null, "quadrupole_splitting_mm_per_s": -0.21, "Vzz_1e21_V_per_m2": -1.93, "asymmetry": 0.12, "Vzz_axis": "at 16° to its shortest bond (to Cu)"}, "Au3": {"isomer_shift_mm_per_s": null, "quadrupole_splitting_mm_per_s": 0.28, "Vzz_1e21_V_per_m2": 2.34, "asymmetry": 0.98}}}, "structure": {"cell": {"a": 7.13, "b": 4.357, "c": 9.496, "beta": 113.24}, "sites": [["Cu", "2e", 0.0517, 0.25, 0.3648], ["Cu", "2e", 0.1647, 0.25, 0.6726], ["Cu", "2e", 0.2488, 0.25, 0.961], ["Cu", "2e", 0.4607, 0.25, 0.573], ["Cu", "2e", 0.6797, 0.25, 0.1775], ["Cu", "2e", 0.8832, 0.25, 0.7772], ["Au", "2e", 0.3505, 0.25, 0.2726], ["Au", "2e", 0.5582, 0.25, 0.8785], ["Au", "2e", 0.7721, 0.25, 0.4775], ["Zn", "2e", 0.9608, 0.25, 0.0705]], "relaxed_in": "r²SCAN", "starting_structure": "a calculated one from the Alexandria database"}, "ground_state": {"method": "r²SCAN", "program": "dft", "energy_above_hull_meV_per_atom": 24, "magnetic_order": "none"}, "notes_on_the_results": {"notes": ["The parameters are for atoms at rest. Velocities are for the γ ray of 77.3 keV. The splitting has the sign of eQVzz, for the ground level's tabulated quadrupole moment Q of +547 mb (Stone, IAEA, INDC(NDS)-0833, 2021). A site's number counts its element's sites in the structure's order.", "At Au1 the isomer shift comes out as +1.92 mm/s.", "At Au1, a coarser mesh of k-points changes the quadrupole splitting by 0.05 mm/s.", "So its gradient, in 10²¹ V/m², isn't given as a value: Vzz = +1.73 towards a neighbouring Cu and η = 0.05.", "At Au2 the isomer shift comes out as +2.12 mm/s.", "At Au2, a coarser mesh of k-points changes the quadrupole splitting by 0.05 mm/s.", "At Au3 the isomer shift comes out as +2.49 mm/s.", "At Au3, a coarser mesh of k-points changes the quadrupole splitting by 0.04 mm/s.", "At Au3 the asymmetry is so near 1 that the quadrupole splitting and Vzz have no sign.", "By Löwdin's projections in the DFT code, Au1's d orbitals hold 9.76 electrons, and dxy + dx²−y² − (dxz + dyz)/2 − dz² is −0.01, with z along the axis of Vzz; Au2's d orbitals hold 9.76 electrons, and dxy + dx²−y² − (dxz + dyz)/2 − dz² is +0.01, with z along the axis of Vzz; Au3's d orbitals hold 9.76 electrons, and dxy + dx²−y² − (dxz + dyz)/2 − dz² is +0.01, with z along the axis of Vzz. These counts move charge from anions to cations, so they compare only between sites with like neighbours, and to about 0.03 electron. A positive imbalance makes Vzz more positive, but uneven p orbitals, which aren't counted, often outweigh it.", "The isomer shift is against a source in Pt, from the density at the nucleus by a straight line that is fitted to the measured shifts of 12 sites. It misses those by nearly a fifth of their range, so the shift isn't given as a value."]}, "run_times": {"this_property": ["r²SCAN single point with electric field gradients (20 atoms, 700 k-points): 63 s on 16 vCPUs (Intel Xeon).", "r²SCAN single point with electric field gradients on a coarser k-mesh as a check (20 atoms, 324 k-points): 50 s on 16 vCPUs (Intel Xeon).", "r²SCAN single point (20 atoms, 324 k-points): 92 s on 16 vCPUs (Intel Xeon).", "Together these used 55 vCPU-minutes."]}}